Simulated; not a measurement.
{"formula": "Li3Cd2AuO6", "space_group": "C2/m", "property": "spin–orbit splittings at the band edges", "method": {"name": "r²SCAN with spin–orbit coupling", "program": "dft", "known_error": "In our tests on 11 semiconductors with no atom heavier than tellurium, r²SCAN's split-off energies were typically 5% under the measured ones (in Carrier and Wei, arXiv:cond-mat/0403409), while its gaps are usually too narrow, and its spin splittings have had only one test against measurement (Sakano et al., arXiv:1205.3005)."}, "notes": ["The bands, and so the gap, were made self-consistent with spin–orbit coupling, with no atom moved.", "The crystal has an inversion, which with time reversal keeps every level twofold, so no band's spins are split.", "Coordinates of k are in the reciprocal axes of the conventional cell.", "The remaining notes are on the crystal's structure and ground state.", "The gap of an oxide of Zn, Cd, In or tetravalent Sn in r²SCAN is often half the real one."], "structure": {"cell": {"a": 5.498, "b": 9.874, "c": 5.198, "beta": 109.3}, "sites": [["Li", "2a", 0, 0, 0], ["Li", "4g", 0, 0.3694, 0], ["Cd", "4h", 0, 0.1711, 0.5], ["Au", "2d", 0, 0.5, 0.5], ["O", "4i", 0.2734, 0, 0.7344], ["O", "8j", 0.2195, 0.3566, 0.7464]], "relaxed_in": "r²SCAN", "starting_structure": "a calculated one from the Alexandria database"}, "values": {"r²SCAN_gap_without_the_coupling_eV": 1.85, "r²SCAN_gap_with_the_coupling_eV": 1.91, "valence_top_at": "zone-boundary point k = (0.5, 0.5, −0.5)", "conduction_bottom_at": "zone-boundary point k = (0, 1, 0.5)", "valence_spin_splitting_meV": 0, "valence_spin_splitting_coefficient_α_eV_Å": 0, "conduction_spin_splitting_meV": 0, "conduction_spin_splitting_coefficient_α_eV_Å": 0}, "ground_state": {"method": "r²SCAN", "program": "dft", "energy_above_hull_meV_per_atom": 43, "magnetic_order": "none"}, "notes_on_the_results": {"notes": ["Without the coupling, neither edge is a threefold level that lies clear of the other bands, so no split-off energy is given."]}, "run_times": {"this_property": ["r²SCAN+SOC single point with band energies (12 atoms, 80 k-points, with a search for the band edges over many further k-points): 14 s on 16 vCPUs (Intel Xeon)."]}}